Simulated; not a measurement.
{"formula": "FeNi5Pt6", "space_group": "Immm", "property": "orbital make-up of the electronic states", "method": {"name": "r²SCAN, with Löwdin's projections of the states", "program": "our DFT code", "known_error": "In our tests on 61 crystals, our DFT code and VASP agreed within 0.05 eV on a centre and 1 point on a share nine times in ten, but another choice of orbitals often changes a share by 10 to 60% of itself, and typically moves a centre by 0.1 eV, or by 0.3 for an early metal's d and 0.7 for a metal's p."}, "notes": ["Our DFT code projects the states on free atoms' orbitals, made orthogonal by Löwdin's method, and our own script averages over energy, so counts and shares are approximate.", "A shell's centre is the mean energy of the middle 80% of its filled states, over all its element's atoms, and its marks are the means around their 10% and 90% points. Its count includes its share of the bonds, so a formally empty shell has one too.", "Energies are from the Fermi level, and states are counted down to −12 eV. A shell may have gaps between its marks, so its centre is a mean and needn't be a level. Weight in a distant band can pull a mark far out, and the centre too.", "Densities of states are of both spins, and are converged to about 5%, except beside narrow peaks and in dips. Those at the Fermi level are averaged over about 0.1 eV, so beside a steep edge they take in its tail.", "The rest of the states lies in shells that aren't named, such as most elements' outer s, or in no orbital, as between the atoms. Most metals' empty p shells aren't projected on, so their neighbours' counts and shares take in part of that weight.", "These states are calculated without spin–orbit coupling, which would split Pt 5d.", "The remaining notes are on the crystal's structure and ground state.", "r²SCAN puts the magnetic metals Cr, Fe and Co too low in energy beside many of their compounds, so one that has been made can seem unstable, most of all where that element is among its competing phases.", "A non-collinear magnetic order, of which none was calculated, may be lower.", "r²SCAN can give a metal moments that are too large, or that the real one lacks, and can choose the wrong order."], "structure": {"cell": {"a": 3.834, "b": 7.218, "c": 11.495}, "sites": [["Fe", "2a", 0, 0, 0], ["Ni", "2d", 0.5, 0, 0.5], ["Ni", "4i", 0, 0, 0.337], ["Ni", "4j", 0.5, 0, 0.1662], ["Pt", "4h", 0, 0.2528, 0.5], ["Pt", "8l", 0, 0.2498, 0.1675]], "relaxed_in": "r²SCAN", "starting_structure": "a calculated one from the Alexandria database"}, "values": {"filled_shells": {"Fe 3d": {"electrons_per_atom": 6.4, "centre_eV": -3.81, "lower_mark_eV": -6.0, "upper_mark_eV": -1.1}, "Ni 3d": {"electrons_per_atom": 8.7, "centre_eV": -2.06, "lower_mark_eV": -4.4, "upper_mark_eV": -0.6}, "Pt 5d": {"electrons_per_atom": 9.0, "centre_eV": -3.74, "lower_mark_eV": -6.1, "upper_mark_eV": -1.1}}, "states_at_the_fermi_level_per_eV_per_atom": 0.89, "mean_states_per_eV_per_atom_in_ranges_from_the_fermi_level": {"−1.5 to 0 eV": 1.52, "−0.3 to 0 eV": 0.91, "0 to 0.3 eV": 0.84, "0 to 1.5 eV": 0.7}, "shares_at_the_fermi_level_percent": {"Ni 3d": 59, "Pt 5d": 27, "Fe 3d": 4, "the rest": 11}, "states_at_the_fermi_level_per_eV_per_atom_of_its_element": {"Fe 3d": 0.4, "Ni 3d": 1.26, "Pt 5d": 0.47}}, "ground_state": {"method": "r²SCAN", "program": "our DFT code", "energy_above_hull_meV_per_atom": 3, "magnetic_order": "ferromagnetic"}, "notes_on_the_results": {"notes": ["Within 1.5 eV of the Fermi level the density of states, per eV and atom and averaged over about 0.1 eV, is highest (2.25) at −1.45 eV. Within 1.5 eV of the Fermi level it is lowest (0.37) at the upper end of that range."]}, "run_times": {"this_property": ["Our DFT code, r²SCAN single point with density of states (12 atoms, 11×11×11 k-mesh, 19×19×19 k-mesh for the density of states, spin-polarised): 9.2 min on 16 vCPUs (Intel Xeon)."]}}